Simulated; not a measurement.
{"formula": "Sr2(CN2)Cl2", "space_group": "C2/m", "property": "point defect", "of": {"defect": "Li on Sr's site"}, "method": {"name": "r²SCAN supercell at one k-point, searched from several starting structures in PBEsol, corrected for its size, and set against HSE06's band edges", "program": "VASP 6.6.1, with our DFT code for the band edges and the permittivity, and pydefect 0.10.1 for the correction", "known_error": "Twenty-four acceptors' levels were 0.26 eV from measured ones on average, and mostly too deep, and localised holes were up to 0.8 eV too deep; formation energies were 0.5 eV off for Schottky and Frenkel pairs, nearly all in halides, and a like calculation of neutral oxygen vacancies was 0.8 eV off."}, "notes": ["Charges from +1 to −1 were calculated, in a supercell of 56 atoms whose images lie 11.2 Å apart. There, at one mean-value k-point, away from Γ, VASP relaxed ten defect structures with PBEsol, and then, with r²SCAN, the best at each charge that the defect held. A relaxation stops, often at its first step in the second functional, once it is predicted to gain under 4 meV more in the first or 8 meV in the second, and that gain is counted. One that runs out of steps may have up to 50 meV left. The size correction (after Kumagai and Oba) uses a static permittivity of 6.3 to 7.9 by axis.", "The remaining notes are on the crystal's structure and ground state.", "The gap in r²SCAN is typically 20 to 30% too narrow, by our tests."], "caution": "Some of these results are doubtful; see the notes after them.", "structure": {"cell": {"a": 9.655, "b": 4.267, "c": 7.275, "beta": 97.98}, "sites": [["Sr", "4i", 0.3179, 0, 0.2284], ["C", "2a", 0, 0, 0], ["N", "4i", 0.1151, 0, 0.946], ["Cl", "4i", 0.37, 0, 0.6488]], "relaxed_in": "r²SCAN", "starting_structure": "a measured one from the Crystallography Open Database"}, "values": {"host_band_gap_eV": 5.46, "stable_charges": [0, -1], "further_charges_may_be_stable": true, "transition_levels": [{"charges": "0/-1", "above_valence_band_eV": 1.45, "below_conduction_band_eV": 4.01, "kind": "hole localised at the defect"}], "formation_energy_with_fermi_level_at_valence_band_top_eV": {"0": 2.86, "-1": 4.3}, "formation_energy_with_fermi_level_in_mid_gap_eV": 1.57, "growth_for_these_energies": {"favours_the_defect": "most", "chemical_potentials_from_elements_at_0_K_eV": {"Li": -0.88, "Sr": -2.09}, "in_equilibrium_with": ["elemental C", "N₂ gas at 1000 K and 1 bar", "solid LiCl from the Materials Project"]}, "unpaired_electrons": {"0": 1, "-1": 0}, "capture_of_a_carrier": {"charge_before": 0, "captures": "electron", "zero_phonon_line_eV": 4.01, "relaxation_energy_eV": 0.96, "mean_phonon_energy_meV": 53, "huang_rhys_factor": 17.9, "classical_barrier_to_nonradiative_capture_eV": 2.43, "emission_peak_if_radiative_eV": 3.05, "emission_width_at_300_K_eV": 0.6}}, "ground_state": {"method": "r²SCAN", "program": "our DFT code", "energy_above_hull_meV_per_atom": 0, "magnetic_order": "none"}, "notes_on_the_results": {"notes": ["Aligned by the mean electrostatic potential, HSE06's valence-band top lies 0.54 eV below r²SCAN's, and its conduction-band bottom 0.16 eV above r²SCAN's, whose gap is 4.76 eV with the supercell's settings. Unless it is said below, a deep level stays put while those edges move, so its depth changes by that edge's shift.", "At the level (0/−1) the hole is localised on and around one N (one with 1 C, 1 Li and 2 Sr neighbours). Its energy is taken from the orbital that it empties, in the distorted cell with that orbital filled, since r²SCAN would spread it out, and moves with the valence-band top from r²SCAN to HSE06. It isn't known whether the defect can turn positive, since no starting structure put a second hole into the first one's distortion.", "At a charge of −1, it has 3 N at 2.09 to 2.17 Å, where Sr had 3 N at 2.62 Å and 4 Cl at 3.02 Å (of which 4 Cl are now 3.39 to 4.00 Å away), and lies 0.9 Å off the site. At a charge of 0 the defect has the localised hole. 50% of its orbital is on one N, with 42% on another N nearby. The first N's bond to C, of 1.23 Å, hardly changes, its bond to Li, of 2.17 Å, lengthens by 1.21 Å, and its 2 bonds to Sr, of 2.60 to 2.64 Å, lengthen by between 0.01 and 0.05 Å. The N moves 0.51 Å relative to those neighbours.", "At a charge of 0 the defect can capture an electron from the conduction-band bottom, which frees 4.01 eV. The atoms then move, by 4.7 amu^½ Å in mass-weighted distance, and give 0.96 eV to phonons, so the emission peaks at 3.05 eV. Of that relaxation, 0.36 eV is the correction for the cell's size, mostly for the ions' polarisation beyond it. The motion and its forces are only those within the cell. By the forces that set off that motion, the phonons' mean energy is 53 meV, and so the Huang–Rhys factor is 18. That makes the band 0.53 eV wide at half its height in the cold, and 0.60 eV at 300 K. The two states' parabolas cross 2.4 eV up, which is the classical barrier to capture without light. Any error in HSE06's gap passes into these energies. Stiff modes rule the phonons' mean energy, so the Huang–Rhys factor is a lower bound. The electron is taken from its band's edge, though by this method it first traps itself in this crystal, by 0.72 eV, which would lower the zero-phonon line by as much. In our tests in GaN, this method's emission peaks were 0.15 to 0.9 eV too low.", "These further numbers aren't settled. A state at a charge of +1 isn't counted, since this method can't put a further, loosely held hole on the same footing as the trapped first one. If it is counted, then by r²SCAN's own states, at +1, 0 and −1, without the trapped one, (+1/0) lies 0.47 eV above the valence-band top.", "By this method a hole also traps itself in the perfect crystal, by 0.67 eV, so no more than the rest of its depth binds it to the defect.", "Cl₂ and N₂ are taken as no richer than at 1000 K and 1 bar, and all else is at 0 K. With the Fermi level less than 1.16 eV below the conduction-band bottom its energy is below zero, so it would form until it had pushed the Fermi level back.", "Only the nearest neighbours are listed, so longer bonds may be left out. HSE06 often makes so wide a gap too narrow, by a few tenths of an eV or, in the widest, by over 2 eV, so levels may lie further from one edge or both than is given, and one just inside the true gap may be missed. The edges' error also passes into the formation energies of charged states, and of those with a shallow or localised carrier."]}, "run_times": {"this_property": ["Our DFT code, r²SCAN single point (7 atoms, 72 k-points): 5 s on 4 vCPUs (AMD EPYC).", "Our DFT code, HSE06 single point with band energies (7 atoms, 36 k-points, bands at 3 k-points): 30 s on 16 vCPUs (Intel Xeon).", "Our DFT code, r²SCAN single point with band energies (7 atoms, 162 k-points, bands at 4 k-points): 5 s on 4 vCPUs (AMD EPYC).", "Our DFT code, r²SCAN DFPT Γ-point phonons, permittivity and Born charges with their ground state (7 atoms, 72 k-points, further k-points of its own for the field's response): 8 s on 16 vCPUs (AMD EPYC).", "pydefect, finite-size charge corrections, 17 runs: 2 to 4 s each on 4 vCPUs, summing to 41 s.", "Its runs, timed or not, include those on the perfect crystal, and any on an element, but not those behind its hull of competing phases."]}}